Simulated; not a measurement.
{"material": "amorphous Ta₀.₇Ho₀.₃O₂.₂ on Ge", "family": "amorphous insulators on silicon, germanium and other cubic channels", "design": {"channel": "Ge", "host": "Ta", "guest": "Ho", "share": 0.3, "nitrogen": 0}, "what": "band alignment of amorphous Ta₀.₇Ho₀.₃O₂.₂ and Ge(001), as the mean of 10 stacks", "method": "A stack is periodic, with two abrupt interfaces on Ge(001), and has no native oxide, interlayer, hydrogen or fixed charge. The insulator has just enough extra anions to take the electrons of the faces' cut bonds. The insulator was melted and quenched between the faces by the learned potential PET-MAD, with every mass set to 25 u, under restraints that keep the channel whole, its back bonds free of anions, the anions apart and the film unpolarised. Then r²SCAN relaxed it for up to about eight steps at one k-point, with the channel's inner planes held, and lined up the two sides by the potentials at their atoms. The insulator's edges are medians over 6 cells of the glass alone, which PET-MAD quenched and r²SCAN relaxed. They are from PBE0 with 1/ε∞ of exact exchange, in one snapshot of PET-MAD's zero-point and 300 K vibrations. The channel's edges are HSE06's at r²SCAN's lattice, with the valence edge raised as spin–orbit coupling raises r²SCAN's. The code is our DFT code, but for the channel's lattice and spin–orbit shift and the glass's ε∞, which are VASP's. The optical permittivity is from r²SCAN in VASP.", "check_against_measurements": {"summary": "This method failed its check, against internal photoemission from one group on 12 channels and photoemission from seven groups on silicon. Between channels, a change in the insulator's conduction edge over the channel's valence edge was 0.68 eV off (root mean square), where 0.5 was allowed and predicting no change gives 0.70. A change of insulator was 0.69 eV off for electrons, against 0.64, and 0.87 for holes, against 0.92. Without silica, both were about twice as far off as predicting no change. Against internal photoemission, the conduction edges of insulators other than silica lay 0.5 eV too low on silicon, on average, and 0.5 eV too high on germanium. Barriers for holes were 0.7 eV too high on average, and Al₂O₃'s and HfO₂'s on silicon 0.9 to 2.3 eV too high. Nine of the alloy channels weren't compared, SiGe among them. The channel's gap, which the barrier for electrons subtracts, is unchecked, as are the density, the permittivity and the bonds.", "properties": {}}, "known_limit": "Where our DFT code holds a lanthanide's 4f shell in the core, it uses pslibrary's PAW files with an added f projector. That projector was set by agreement with VASP, so a repeat in VASP isn't wholly independent.", "caveats": ["The potential feels no long-range field, and it sets where the ions near the interface end up, and so the interface's dipole. Melting eight pairs again in r²SCAN moved their mean barriers by up to 0.7 eV, and the standard errors leave that out.", "A stack has a gap if r²SCAN gives it over 0.3 eV at its one k-point. The others are averaged in, and the mean is unsound if they are the majority.", "The learned potential treated Ho as Y. DFT has Ho with its 4f shell in the core, so the edges leave out any 4f levels.", "By our own rule, a cell is partly crystallised if its cations' strongest Bragg peak is over half a perfect crystal's. Glassy ones have 0.15 to 0.4 of it, and some lie between.", "The hybrid's gaps of these glasses can miss those of real films by about 2 eV either way. Silica's is 9.9 eV against a measured 8.9 (Afanas'ev and Stesmans, 2000)."], "percent_of_stacks_with_a_gap": 100.0, "channel_gap_ev": 0.618, "values": {"electron_barrier_ev": 1.82, "hole_barrier_ev": 3.329, "insulator_gap_ev": 5.767, "density_g_cm3": 7.581, "optical_permittivity": 3.875}, "standard_errors_of_sampling": {"electron_barrier_ev": 0.095, "hole_barrier_ev": 0.095, "insulator_gap_ev": 0.063, "density_g_cm3": 0.113, "optical_permittivity": 0.066}, "standard_deviation_between_stacks_ev": 0.27, "with_the_glass_edges_from": {"r2scan": {"electron_barrier_ev": 1.182, "hole_barrier_ev": 2.331}, "hse06": {"electron_barrier_ev": 1.589, "hole_barrier_ev": 3.007}, "dielectric_dependent_pbe0_at_rest": {"electron_barrier_ev": 1.999, "hole_barrier_ev": 3.465}}, "partly_crystallised_but_counted_with_the_rest": {"stacks": "0 of 10", "cells_of_the_glass": "0 of 6"}, "definitions": "The barrier for holes is the channel's valence edge less the insulator's, and that for electrons is the insulator's conduction edge less the channel's. By our own rule, the glass's valence edge passes over one filled level for every 20 anions, which in oxides usually puts it 0.2 to 0.7 eV under the highest, and with nitrogen can put it further. Its conduction edge passes over up to as many empty levels that are spread over fewer than ten atoms.", "run_times": ["r²SCAN and HSE06 on the channel's crystal in our DFT code (8 atoms): 44 s on 16 vCPUs (Intel Xeon).", "melt, quench and vibrations of the glass with PET-MAD, 6 runs (96 atoms): 1,197 to 1,975 s each on 4 vCPUs (AMD EPYC).", "r²SCAN relaxation of the glass in our DFT code, 6 runs (96 atoms): 202 to 640 s each on 16 vCPUs (AMD EPYC, Intel Xeon).", "levels of the glass in our DFT code, once with HSE06 and twice with dielectric-dependent PBE0, 6 runs (96 atoms): 179 to 404 s each on 16 vCPUs (AMD EPYC, Intel Xeon).", "melt and quench of the insulator on the channel with PET-MAD, 10 runs (232 atoms): 652 to 1,073 s each on 16 vCPUs (AMD EPYC, Intel Xeon).", "r²SCAN relaxation of the stack in our DFT code, 10 runs (232 atoms): 427 to 1,250 s each on 16 vCPUs (AMD EPYC, Intel Xeon)."]}